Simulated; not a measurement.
{"formula": "YP5O14", "space_group": "Pnma", "property": "relaxed structure and formation energy", "method": {"name": "r²SCAN", "program": "dft", "known_error": "On oxides and halides in our tests, it missed measured formation enthalpies by 0.07 eV per atom and volumes by 1% on average. Its competing phases and elements may have used any of our builds. Put on one zero, their energies agreed within 0.13 meV per atom in nine of ten, but about one magnetic run in fifty ended in another state."}, "notes": ["A learned potential took the relaxation's first steps, and DFT finished it. No distortion of lower symmetry was looked for, except any that an order of spins or orbitals brings, so the crystal may be unstable against one.", "The hull is built from a list of measured and predicted phases of these elements, in the same method. Most of those were relaxed by a learned potential and then loosely by DFT, which in a few left the potential's cell as it was.", "In our tests the cohesive energies of 22 transition metals missed by 0.4 eV per atom on average, and a compound carries its elements' errors in proportion.", "A label such as P1 counts that element's sites, in the structure's order.", "The formation energy is relative to hcp Y (ferromagnetic in r²SCAN, unlike the real metal; the moments lower that metal by about 40 meV per Y atom), black P (measured enthalpies usually start from red P or else from white P, which lies higher) and O₂ molecules.", "The gap in r²SCAN is typically 20 to 30% too narrow, by our tests."], "structure": {"cell": {"a": 8.724, "b": 12.747, "c": 8.983}, "sites": [["Y", "4c", 0.0192, 0.25, 0.0573], ["P", "4c", 0.4285, 0.25, 0.0068], ["P", "8d", 0.009, 0.5824, 0.2978], ["P", "8d", 0.2431, 0.5679, 0.7731], ["O", "4c", 0.2721, 0.25, 0.9422], ["O", "4c", 0.4607, 0.25, 0.1676], ["O", "8d", 0.0069, 0.6358, 0.1537], ["O", "8d", 0.0257, 0.1533, 0.5643], ["O", "8d", 0.1124, 0.5063, 0.6803], ["O", "8d", 0.1568, 0.1171, 0.1602], ["O", "8d", 0.1652, 0.5301, 0.3441], ["O", "8d", 0.1738, 0.6276, 0.8965]], "relaxed_in": "r²SCAN", "before_relaxation": {"source": "a measured one from the Crystallography Open Database", "space_group": "Pnma", "cell": {"a": 8.713, "b": 12.722, "c": 8.938}, "sites": [["Y", "4c", 0.0182, 0.25, 0.0569], ["P", "4c", 0.43, 0.25, 0.0064], ["P", "8d", 0.0074, 0.5825, 0.298], ["P", "8d", 0.2447, 0.5673, 0.7731], ["O", "4c", 0.2739, 0.25, 0.9414], ["O", "4c", 0.4618, 0.25, 0.1668], ["O", "8d", 0.0066, 0.6351, 0.1534], ["O", "8d", 0.0265, 0.153, 0.5646], ["O", "8d", 0.1146, 0.5051, 0.6804], ["O", "8d", 0.1567, 0.1164, 0.1598], ["O", "8d", 0.1626, 0.5296, 0.3448], ["O", "8d", 0.1756, 0.6268, 0.8965]]}}, "values": {"formation_energy_eV_per_atom": -2.538, "energy_above_hull_meV_per_atom": 0, "cohesive_energy_eV_per_atom": 5.58, "band_gap_eV": 6.49, "gap_is_direct": true, "least_direct_gap_eV": 6.49, "density_g_per_cm3": 3.11, "volume_Å3_per_atom": 12.49, "magnetic_order": "none", "dimensions_of_bonding": 3, "is_polar": false, "nearest_neighbours_Å": {"P–O": 1.46, "Y–O": 2.27}, "neighbours": {"Y": "8 O at 2.27 to 2.52 Å", "P1, P2 and P3": "4 O at 1.46 to 1.63 Å", "O1, O2, O3, O6 and O8": "1 P at 1.46 to 1.48 Å and 1 Y at 2.27 to 2.52 Å", "O4, O5 and O7": "2 P at 1.56 to 1.63 Å (130 to 140° apart)"}, "lowest_mixture_of_other_formulas": [{"formula": "YP3O9", "space_group": "P2_1/m", "share_of_atoms": 0.65, "formation_energy_eV_per_atom": -2.734, "structure_is_from": "the Materials Project"}, {"formula": "P2O5", "space_group": "Pnma", "share_of_atoms": 0.35, "formation_energy_eV_per_atom": -2.118, "structure_is_from": "the Materials Project"}], "energy_above_that_mixture_meV_per_atom": -20}, "measured": ["Measured at an unlisted temperature: a = 8.713 Å, b = 12.722 Å and c = 8.938 Å (Mbarek et al., Acta Crystallographica E, 2009; COD 2221540). The relaxed volume is 0.8% larger. In the measured cell, the relaxed fractional coordinates put every atom within 0.03 Å of its measured place.", "Measured: volume 12.38 Å³/atom (296 K, diffraction)."], "notes_on_the_results": {"notes": ["Through its 8 O, Y shares corners with 8 P. Through their 4 O, P1 and P3 each share corners with 2 Y and 2 P (P–O–P 130 to 140°). Through its 4 O, P2 shares corners with 1 Y and 3 P (P–O–P 130 to 140°).", "Another structure of this formula, one from the Materials Project in space group C2/c, lies 2 meV per atom below the crystal, which counts as a tie, and its volume is about 3% larger.", "The relaxed crystal is itself among the listed phases, one from the Materials Project, and the Materials Project or the COD lists a sample in its space group.", "No moments survive from a start with parallel spins.", "The band gap is direct, at Γ."]}, "run_times": {"relaxation_and_ground_state": ["The learned potential PET-MAD, first guess at the structure, which DFT may not use (80 atoms): 20 s on 4 vCPUs (AMD EPYC).", "r²SCAN single point (80 atoms, 12 k-points, spin-polarised): 80 s on 4 vCPUs (Intel Xeon 6975P-C).", "r²SCAN single point (80 atoms, 36 k-points): 29 s on 16 vCPUs (Intel Xeon).", "r²SCAN relaxation (80 atoms, 12 k-points, 6 steps): 31 s on 16 vCPUs (AMD EPYC).", "r²SCAN single point with band energies (80 atoms, 12 k-points, bands at 47 k-points): 54 s on 16 vCPUs (AMD EPYC).", "r²SCAN single point with band energies (80 atoms, 12 k-points, bands at 4 k-points): 28 s on 4 vCPUs (Intel Xeon 6975P-C).", "Together these used 39 vCPU-minutes."]}}